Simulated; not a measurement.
{"formula": "Rb2B12H12", "space_group": "Fm-3", "property": "electronic permittivity and Born charges", "method": {"name": "HSE06 perturbation theory, with the ions held, on the structure from r²SCAN", "program": "dft", "known_error": "In our tests of HSE06 on 19 crystals without moments, the electronic permittivity was typically 2% from the measured one, and at worst 35% too low."}, "notes": ["The indices and the reflectance, at normal incidence, hold well below the gap and above the vibrations, and the polarisability is by Clausius and Mossotti's relation.", "Tensors have x along a and y in the plane of a and b, and a Born tensor is that of the atom at its site's listed position, with a row for each direction of the field.", "The structure's stability wasn't tested in HSE06.", "The remaining notes are on the crystal's structure and ground state.", "The gap in r²SCAN is typically 20 to 30% too narrow, by our tests."], "values": {"electronic_permittivity": 2.47, "refractive_index": 1.57, "principal_refractive_indices": [1.571, 1.571, 1.571], "birefringence": 0.0, "reflectance_below_the_gap": 0.049, "electronic_polarisability_Å3_per_formula_unit": 25.0, "electronic_permittivity_tensor": [[2.47, 0, 0], [0, 2.47, 0], [0, 0, 2.47]], "born_charges_e": [{"site": "Rb", "mean": 1.27}, {"site": "B", "mean": 0.05, "tensor": [[-0.13, 0, 0], [0, 0.05, 0.25], [0, 0.15, 0.24]]}, {"site": "H", "mean": -0.26, "tensor": [[-0.14, 0, 0], [0, -0.24, -0.24], [0, -0.19, -0.42]]}]}, "structure": {"cell": {"a": 10.843}, "sites": [["Rb", "8c", 0.25, 0.25, 0.25], ["B", "48h", 0, 0.0816, 0.1326], ["H", "48h", 0, 0.1384, 0.2273]], "relaxed_in": "r²SCAN", "starting_structure": "a measured one from the Crystallography Open Database"}, "ground_state": {"method": "r²SCAN", "program": "dft", "energy_above_hull_meV_per_atom": 0, "magnetic_order": "none"}, "run_times": {"this_property": ["HSE06 single point (26 atoms, 2×2×2 k-mesh): 7 s on 16 vCPUs (AMD EPYC).", "HSE06 DFPT permittivity and Born charges with their ground state (26 atoms, 2×2×2 k-mesh, further k-points of its own for the field's response): 21 s on 16 vCPUs (AMD EPYC).", "Together these used 7.5 vCPU-minutes."]}}